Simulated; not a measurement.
{"material": "amorphous Hf₉₁Sc₉ oxynitride with 29% N", "nominal_atomic_percent": {"Hf": 33.61, "N": 18.29, "O": 44.78, "Sc": 3.32}, "how_its_cells_were_made": "The learned potential PET-MAD-S 1.6 cooled 6 melts of about 102 atoms (starting temperature 4400 to 4500 K) at 96 to 300 K/ps, with its pressure corrected to DFT's, to 45% of their starting temperature, and then to 300 K in a few ps. VASP, in r²SCAN+rVV10 without spin, then relaxed each glass's atoms and volume at 0 K. Springs kept the hot anions from pairing. So fast a quench leaves more disorder than a real glass has, and the composition may really crystallise or unmix.", "cell": "Number 1 of 6. One cell's values scatter about the glass's.", "atoms_in_the_cell": {"Hf": 35, "N": 19, "O": 46, "Sc": 3}, "structure": {"method": "A learned potential's quench, last relaxed in r²SCAN+rVV10 by our DFT code.", "cubic_cell_side_angstrom": 11.011, "positions_angstrom": {"Hf": [[6.01, 3.44, 2.21], [5.88, 7.23, 7.32], [3.77, 9.62, 7.14], [7.38, 2.8, 8.68], [3.43, 5.43, 1.66], [0.02, 4.06, 6.51], [2.52, 3.18, 3.93], [8.74, 1.25, 6.34], [2.8, 8.33, 0.18], [0.32, 7.94, 9.18], [1.76, 7.33, 6.08], [0.28, 10.24, 6.67], [2.39, 10.53, 3.78], [9.72, 7.18, 5.74], [3.76, 4.73, 7.21], [5.14, 5.95, 4.32], [1.62, 4.99, 9.46], [1.62, 2.53, 0.67], [7.2, 9.2, 5.23], [8.05, 0.73, 0.49], [8.32, 5.59, 2.79], [4.27, 3.06, 9.83], [8.69, 8.81, 2.31], [0.32, 10.13, 1.14], [5.5, 1.96, 5.95], [0.59, 6.51, 2.65], [8.7, 6.34, 8.82], [8.54, 10.07, 8.56], [2.58, 1.77, 6.8], [9.67, 4.02, 0.48], [7.24, 0.88, 3.44], [5.65, 8.99, 10.12], [10.5, 1.96, 9.09], [10.48, 1.75, 3.53], [7.57, 4.92, 6.14]], "N": [[1.13, 9.34, 10.41], [4.8, 8.28, 0.73], [3.84, 9.5, 9.26], [10.3, 10.98, 8.4], [7.11, 9.88, 3.13], [0.18, 8.15, 7.11], [0.3, 3.56, 10.21], [3.69, 3.2, 5.75], [9.38, 2.85, 7.57], [2.87, 4.17, 0.05], [1.68, 5.3, 7.19], [6.53, 7.33, 9.29], [2.08, 9.42, 5.55], [8.79, 2.18, 10.31], [10.1, 5.5, 1.87], [0.49, 6.67, 4.71], [5.51, 5.41, 6.27], [7.82, 7.14, 6.72], [6.02, 7.69, 4.54]], "O": [[2.84, 3.26, 8.39], [9.29, 10.04, 0.72], [7.19, 2.92, 6.36], [6.9, 0.37, 5.43], [1.99, 6.8, 1.18], [4.22, 4.16, 3.12], [7.14, 10.39, 10.22], [2.13, 1.25, 4.89], [7.97, 3.83, 1.83], [10.47, 0.53, 5.4], [8.96, 0.95, 2.3], [2.12, 6.98, 9.62], [10.74, 8.39, 2.16], [0.78, 2.39, 7.39], [3.24, 1.49, 10.55], [10.71, 6.07, 9.5], [10.87, 2.79, 1.8], [6.48, 1.5, 1.56], [4.29, 10.24, 3.68], [7.67, 7.24, 1.88], [3.82, 6.92, 3.15], [8.97, 5.48, 4.71], [8.3, 5.28, 10.51], [3.73, 7.46, 6.86], [8.8, 9.85, 6.57], [6.68, 4.75, 3.81], [7.32, 4.82, 8.22], [0.49, 0.12, 2.92], [5.76, 2.22, 3.92], [7.55, 0.82, 8.0], [2.53, 1.96, 2.4], [8.7, 2.09, 4.46], [9.67, 5.49, 7.1], [2.27, 9.58, 1.81], [5.79, 9.24, 6.93], [0.46, 3.31, 4.68], [5.45, 5.16, 1.17], [0.71, 0.86, 10.88], [5.33, 2.58, 8.04], [8.96, 8.37, 4.31], [1.84, 4.8, 2.83], [4.52, 5.13, 9.06], [4.25, 0.52, 6.65], [1.98, 10.94, 7.73], [6.18, 3.31, 10.42], [9.28, 8.27, 9.25]], "Sc": [[6.21, 5.49, 10.31], [2.27, 10.93, 9.72], [5.15, 8.69, 2.83]]}}, "density": {"method": "The volume that VASP's r²SCAN+rVV10 gave after the learned potential's quench.", "known_error": "It was 4% from the measured density (root mean square) in 45 oxide glasses and dense films.", "g_per_cm3": 9.19}, "thermal_conductivity": {"method": "Calculated by the harmonic theory of Allen and Feldman, in r²SCAN+rVV10 without spin, by our plane-wave PAW DFT code. That relaxed the cell's atoms again at its volume, to 0.003 eV/Å, and found its force constants by perturbation theory, at 500 eV and Γ. They were interpolated to 4×4×4 wavevectors, with the long-ranged forces of the Born charges. A mode's diffusivity sums its couplings to the others by the heat flux, and we gave that sum's delta function a Gaussian's standard deviation of 1.1 meV, which is four spacings of the lower half of the modes. The modes have Bose–Einstein statistics, and the structure is frozen at every temperature. Anharmonicity, the long free paths of sound waves, any electrons' heat and a film's interfaces are left out.", "known_error": "It usually reads low, and it failed its check on films. For about 55 bulk oxide glasses at room temperature, it gave a median 0.8 of the measured value, and 0.65 to 1.1 for eight in ten. About a quarter of those were measured as diffusivities, which we multiplied by our own heat capacities. For 19 oxide and nitride films the median was 0.8 too, but that range was 0.5 to 1.6, and it predicted the changes between one laboratory's films no better than assuming none. In–Zn and In–Ga–Zn oxides read 0.45 to 0.75, and no oxide of Hf or Zr could be checked. Other temperatures are nearly unchecked, and the cold values can be much lower still, as Si₃N₄'s was at 100 K.", "at_300_k_w_per_m_k": 0.781, "along_x_y_and_z_at_300_k_w_per_m_k": [0.813, 0.778, 0.752], "by_temperature_w_per_m_k": {"100 K": 0.391, "150 K": 0.53, "200 K": 0.64, "250 K": 0.721, "300 K": 0.781, "400 K": 0.856, "500 K": 0.898, "600 K": 0.923}}, "dielectric_response": {"method": "Perturbation theory in r²SCAN+rVV10 by our DFT code, on a shifted 2×2×2 mesh, with the ions' part from the harmonic modes at Γ. One soft mode can dominate that part in a cell.", "known_error": "These weren't themselves checked against measurements. In 356 oxide cells both constants were a median 2% above those of a method in VASP, whose static constant erred by about 25% against measured oxides. That one was 1.6 to 1.8 times too high for five of nine films with much La or Zr, and only 0.4 to 0.6 of the four highest measured constants, those of Nb₂O₅, SrTa₂O₆, LaLuO₃ and a bismuth borate.", "electronic_dielectric_constant": 5.21, "static_dielectric_constant": 20.4, "mean_born_charges_e": {"Hf": 4.82, "N": -3.2, "O": -2.59, "Sc": 3.76}}, "notes_on_the_results": {"remarks": ["1 of the 6 melts showed Bragg peaks at first, and ended amorphous only when cooled again, faster."]}, "run_times": ["r²SCAN+rVV10 relaxation, perturbation theory with a field and Allen–Feldman sums in our DFT code (103 atoms): 888 s on 16 vCPUs (AMD EPYC)."]}